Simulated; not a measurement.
{"formula": "Cs3GaS3", "space_group": "C2/m", "property": "electric field gradients and quadrupole couplings", "method": {"name": "r²SCAN+rVV10", "program": "dft", "known_error": "In our tests on 74 crystals, 83 quadrupole couplings of various elements lay typically 10% from the measured ones, and within 25% four times in five, though small ones can be far off."}, "notes": ["The gradients are for atoms at rest. Vzz is the tensor's principal value of largest size. A coupling is the size of eQVzz/h, for the isotope's tabulated quadrupole moment Q (Stone, IAEA, INDC(NDS)-0833, 2021). A site's number counts its element's sites in the structure's order.", "The remaining notes are on the crystal's structure and ground state.", "The gap in r²SCAN+rVV10 is typically 20 to 30% too narrow, by our tests."], "caution": "Some of these results are doubtful; see the notes after them.", "values": {"sites": {"Cs1": {"Vzz_1e21_V_per_m2": -5.6, "asymmetry": 0.27, "isotope": "133Cs", "quadrupole_coupling_size_MHz": 0.464, "highest_NQR_line_MHz": 0.099}, "Cs2": {"Vzz_1e21_V_per_m2": -6.5, "asymmetry": 0.89, "isotope": "133Cs", "quadrupole_coupling_size_MHz": 0.539, "highest_NQR_line_MHz": 0.106}, "Cs3": {"Vzz_1e21_V_per_m2": -6.15, "asymmetry": 0.4, "isotope": "133Cs", "quadrupole_coupling_size_MHz": 0.51, "highest_NQR_line_MHz": 0.107}, "Ga": {"Vzz_1e21_V_per_m2": 6.05, "asymmetry": 0.52, "Vzz_axis": "at 90° to its shortest bond (to S)", "isotope": "69Ga", "quadrupole_coupling_size_MHz": 25.0, "highest_NQR_line_MHz": 13.1}, "S1": {"Vzz_1e21_V_per_m2": -8.2, "asymmetry": 0.82, "isotope": "33S", "quadrupole_coupling_size_MHz": 13.8, "highest_NQR_line_MHz": 7.62}, "S2": {"Vzz_1e21_V_per_m2": 10.3, "asymmetry": 0.21, "isotope": "33S", "quadrupole_coupling_size_MHz": 17.2, "highest_NQR_line_MHz": 8.68}}}, "structure": {"cell": {"a": 9.095, "b": 13.268, "c": 8.226, "beta": 105.31}, "sites": [["Cs", "4g", 0, 0.175, 0], ["Cs", "4h", 0, 0.2643, 0.5], ["Cs", "4i", 0.3847, 0, 0.1536], ["Ga", "4i", 0.159, 0, 0.6518], ["S", "4i", 0.1027, 0, 0.3556], ["S", "8j", 0.218, 0.3611, 0.2245]], "relaxed_in": "r²SCAN+rVV10", "starting_structure": "a calculated one, made by putting other elements into a structure from the Materials Project or the Crystallography Open Database and relaxing it with the learned potential PET-OMat"}, "ground_state": {"method": "r²SCAN+rVV10", "program": "dft", "energy_above_hull_meV_per_atom": 0, "magnetic_order": "none"}, "notes_on_the_results": {"notes": ["By Löwdin's projections, Ga's p orbital along the axis of Vzz holds 0.55 electrons, and the two across it 0.59 each on average. These counts move charge from anions to cations, so they compare only between sites with like neighbours, and to about 0.03 electron. In our tests an imbalance of under 0.2 electron followed the gradient poorly.", "Where the asymmetry is near 1, Vzz's sign and axis say little."]}, "run_times": {"this_property": ["r²SCAN+rVV10 single point with electric field gradients (14 atoms, 84 k-points): 16 s on 16 vCPUs (Intel Xeon).", "r²SCAN+rVV10 single point (14 atoms, 84 k-points): 14 s on 16 vCPUs (Intel Xeon).", "Together these used 8.0 vCPU-minutes."]}}